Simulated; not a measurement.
{"material": "amorphous SiO₂/largely crystalline HfO₂ with an oxide layer of 75% In and 25% V", "family": "dipole layers between amorphous silica and largely crystalline hafnia", "design": {"dopant": "In", "codopant": "V", "share": 25}, "added_cations_1e14_per_cm2": {"In": 5.44, "V": 1.81}, "method": "Learned potentials made this structure. NEP89 quenched the two films, and PET-MAD relaxed them, and then, with every mass set to 25 u, melted the middle of the stack at 5000 K, held it at 3200 K for 4.5 ps, cooled it to 1400 K in 9 ps and then to 100 K, and relaxed it. r²SCAN at 500 eV (PAW, Γ point, dipole correction) then relaxed it for up to 12 steps, towards 0.12 eV/Å. Atoms tagged 0 stayed where the potentials put them, and those tagged 2 moved as one body. The undoped stacks' and crystalline oxides' values were calculated beforehand in the DFT code, with the same PAW files. A threshold shift is the vacuum step of a blank, which is the same stack with a layer of HfO₂, less this stack's.", "check_against_measurements": "This method missed its check: for six elements, differences between mean shifts were 0.32 V off, where 0.25 was allowed and predicting no change gives 0.44. That supports a large change's direction, and not its size. The other quantities are unchecked. No measured shift was compared for In. No measured shift was compared for V.", "limits": "There is no silicon channel, gate metal or fixed charge, and the layer was put at the interface by hand. The potentials have no explicit long-range electrostatics. PET-MAD's energies favour large dipoles more than r²SCAN's do, so it probably exaggerates differences between layers. The slab's free faces can set its gap. The melt's height is fixed by an assumed volume for each oxide, which the added thickness mostly repeats.", "note": "This is one small glass. Its step scatters from glass to glass by 0.6 to 1.2 V, depending on the layer, so only the mean of many is a prediction. A state's shares are as the DFT code divides it among the atoms, and another division would give other shares.", "zero_of_the_shifts": "The blank only adds HfO₂ to HfO₂, which should shift nothing, yet its vacuum step lies 0.26 ± 0.05 V from that of the stack with no layer, for an unknown cause. So the zero of these shifts is unsure by about that much, and those from the blank were mostly more negative than the measured ones. This layer's mean shift is negative from the blank and positive from the stack with no layer, so the calculation doesn't show which way it moves a threshold.", "threshold_shift_of_all_cells_V": {"mean": -0.093, "standard_error": 0.066, "cells": 123, "mean_from_the_stack_with_no_layer": 0.174}, "r2SCAN": {"vacuum_step_hafnia_less_silica_eV": -2.296, "slab_gap_eV": 1.577, "highest_filled_state_shares": {"O": 0.95, "Si": 0.04, "Hf": 0.0, "In": 0.02, "V": 0.0}, "lowest_empty_state_shares": {"O": 0.26, "Si": 0.0, "Hf": 0.04, "In": 0.0, "V": 0.71}, "threshold_shift_V": 0.455, "largest_force_left_eV_per_angstrom": 0.069, "dopants": {"In": {"effective_coordination_number": 4.68, "oxygen_bond_angstrom": 2.119, "share_of_its_oxygens_on_Si": 0.46, "share_of_its_oxygens_on_Hf": 0.58}, "V": {"effective_coordination_number": 4.56, "oxygen_bond_angstrom": 1.795, "share_of_its_oxygens_on_Si": 0.11, "share_of_its_oxygens_on_Hf": 0.78}}, "Si_O_Si_bridges": 42, "oxygens_on_one_Si": 12, "O_O_bonds": 0}, "structure_from_the_learned_potentials": {"cell_angstrom": [10.5, 10.5, 29.0], "elements": "O Si O Si O O Si Si O Si O Si O O O O Si O O O O Si Si O O O Si O O O O O Si O O O O Si O O O O Si O O Si Si Si O O O Si O O Si O O O O O O Si Si O O O O O Si Si Si Si O Hf O O Hf O O O Hf Hf O O O Hf O Hf O Hf O O Hf O O O O Hf O O O O O Hf Hf O O Hf Hf O O Hf Hf O Hf O O Hf O O O O O O O O Hf O Hf O Hf O O O O O O Hf O O O Hf Hf Hf In O V In In O O In O O O O O In O O O V O O In O", "tags": "0011100001111100010101111001100101010111011010111111001101100000000000111122222221121211112122221211111121212222222221211112222111221212111121111111111111111111111111", "positions_angstrom": [[10.264, 2.8, 5.325], [2.263, 7.018, 6.869], [2.3, 6.028, 13.755], [6.86, 0.992, 12.076], [3.696, 6.927, 10.827], [3.798, 2.827, 8.114], [10.419, 5.594, 7.365], [8.931, 3.667, 5.834], [3.517, 6.931, 5.866], [4.767, 7.845, 11.599], [4.073, 0.905, 9.82], [3.579, 2.446, 9.664], [5.696, 2.061, 12.603], [4.948, 9.132, 10.628], [2.628, 7.058, 8.45], [5.298, 7.05, 7.69], [6.586, 6.3, 8.282], [0.031, 2.865, 12.082], [7.691, 7.498, 8.347], [8.696, 6.681, 10.58], [1.378, 5.684, 6.686], [9.758, 1.768, 11.21], [7.119, 9.87, 14.61], [9.187, 2.403, 9.798], [0.161, 0.434, 10.804], [4.754, 1.205, 6.173], [3.985, 2.627, 6.51], [6.587, 0.602, 10.533], [1.319, 0.401, 15.68], [5.816, 10.239, 8.143], [1.142, 0.468, 5.955], [6.636, 10.245, 13.108], [9.658, 3.0, 8.395], [6.986, 0.617, 15.64], [2.437, 2.69, 5.961], [4.112, 8.043, 13.126], [10.167, 6.987, 8.141], [7.26, 6.099, 11.095], [2.076, 2.658, 10.079], [8.754, 9.476, 14.572], [7.506, 3.908, 5.047], [1.514, 8.511, 10.444], [5.354, 10.427, 9.736], [3.308, 9.922, 7.265], [7.052, 6.148, 14.414], [5.055, 7.336, 6.103], [0.477, 9.646, 9.851], [9.053, 7.52, 9.218], [6.474, 5.624, 9.749], [8.419, 1.408, 12.111], [9.498, 8.981, 9.672], [3.252, 7.236, 14.242], [1.452, 8.335, 6.361], [1.031, 9.946, 8.362], [2.261, 7.08, 10.058], [4.496, 3.387, 10.698], [5.306, 8.948, 5.879], [1.374, 5.845, 10.556], [6.241, 7.181, 11.778], [5.923, 6.235, 5.237], [10.247, 4.506, 8.547], [1.723, 9.815, 6.94], [6.281, 4.722, 5.808], [6.855, 5.044, 7.298], [4.933, 3.802, 5.88], [8.547, 2.899, 7.216], [9.44, 5.187, 6.143], [0.447, 2.175, 7.81], [0.943, 2.064, 6.24], [4.836, 10.209, 6.838], [4.642, 3.292, 12.309], [6.836, 4.754, 13.629], [2.659, 5.348, 18.262], [1.164, 6.648, 16.542], [0.743, 6.407, 23.889], [0.738, 8.849, 23.951], [9.492, 2.461, 23.528], [2.489, 6.456, 21.931], [4.238, 6.406, 23.888], [2.49, 1.209, 21.947], [2.489, 7.702, 23.52], [4.176, 3.904, 18.28], [10.277, 6.936, 15.251], [9.489, 9.181, 22.138], [5.598, 5.45, 18.158], [5.992, 2.461, 23.528], [4.105, 0.064, 20.27], [6.04, 1.549, 19.836], [7.772, 0.178, 20.303], [2.668, 6.576, 19.846], [5.986, 6.46, 21.93], [6.114, 2.837, 17.927], [0.742, 5.043, 22.412], [2.49, 3.927, 22.131], [7.741, 8.849, 23.953], [0.74, 3.605, 23.947], [2.266, 10.413, 18.358], [9.49, 7.705, 23.521], [5.924, 0.09, 18.453], [2.518, 7.967, 18.212], [7.638, 7.872, 19.966], [10.442, 6.176, 18.093], [4.267, 3.489, 16.178], [0.835, 4.119, 18.475], [4.24, 10.295, 22.429], [0.683, 2.545, 19.97], [9.493, 6.457, 21.934], [9.313, 1.712, 19.744], [7.741, 10.297, 22.431], [5.992, 3.931, 22.134], [7.741, 1.163, 23.906], [2.49, 2.458, 23.529], [0.74, 10.295, 22.429], [9.494, 3.927, 22.129], [7.743, 5.043, 22.41], [0.743, 1.162, 23.905], [4.238, 8.847, 23.949], [9.514, 6.806, 19.862], [4.241, 1.161, 23.904], [9.042, 0.592, 18.061], [4.273, 5.263, 20.297], [4.263, 2.567, 19.832], [5.25, 4.561, 13.159], [5.991, 9.185, 22.141], [7.744, 3.606, 23.943], [5.991, 1.213, 21.947], [5.989, 7.703, 23.52], [9.695, 8.782, 19.154], [8.4, 7.328, 15.44], [0.623, 8.937, 17.154], [4.24, 5.043, 22.412], [2.489, 9.182, 22.138], [7.857, 5.447, 20.073], [9.491, 1.208, 21.948], [8.418, 8.65, 16.985], [7.738, 6.408, 23.884], [0.78, 10.487, 20.248], [2.426, 1.467, 19.78], [0.764, 5.27, 20.258], [5.844, 8.087, 18.124], [4.239, 3.604, 23.945], [7.624, 9.399, 18.626], [4.236, 9.348, 18.636], [5.952, 6.676, 19.799], [7.646, 4.332, 18.231], [4.279, 7.854, 20.092], [2.211, 9.687, 16.378], [5.809, 6.764, 16.4], [1.528, 4.049, 11.438], [2.393, 2.79, 18.189], [7.639, 2.736, 20.014], [9.658, 10.278, 16.26], [1.322, 4.677, 16.249], [3.107, 3.287, 12.953], [9.487, 3.369, 18.241], [4.052, 6.441, 15.46], [3.877, 9.917, 16.568], [6.047, 2.4, 15.817], [7.585, 4.924, 12.174], [1.025, 7.834, 20.253], [7.801, 6.049, 16.917], [0.89, 9.115, 19.081], [7.223, 3.552, 14.622], [2.281, 8.228, 15.225], [2.92, 4.334, 14.833], [6.488, 8.485, 15.159]]}, "structure_after_r2SCAN": {"cell_angstrom": [10.5, 10.5, 29.0], "elements": "O Si O Si O O Si Si O Si O Si O O O O Si O O O O Si Si O O O Si O O O O O Si O O O O Si O O O O Si O O Si Si Si O O O Si O O Si O O O O O O Si Si O O O O O Si Si Si Si O Hf O O Hf O O O Hf Hf O O O Hf O Hf O Hf O O Hf O O O O Hf O O O O O Hf Hf O O Hf Hf O O Hf Hf O Hf O O Hf O O O O O O O O Hf O Hf O Hf O O O O O O Hf O O O Hf Hf Hf In O V In In O O In O O O O O In O O O V O O In O", "tags": "0011100001111100010101111001100101010111011010111111001101100000000000111122222221121211112122221211111121212222222221211112222111221212111121111111111111111111111111", "positions_angstrom": [[10.264, 2.8, 5.325], [2.263, 7.018, 6.869], [2.563, 6.165, 13.719], [6.967, 1.052, 11.958], [3.813, 7.005, 10.757], [3.798, 2.827, 8.114], [10.419, 5.594, 7.365], [8.931, 3.667, 5.834], [3.517, 6.931, 5.866], [4.958, 7.878, 11.466], [4.093, 0.898, 9.843], [3.643, 2.449, 9.659], [5.831, 2.085, 12.604], [5.18, 9.166, 10.548], [2.628, 7.058, 8.45], [5.298, 7.05, 7.69], [6.586, 6.3, 8.282], [0.129, 2.873, 12.088], [7.691, 7.498, 8.347], [8.791, 6.66, 10.526], [1.378, 5.684, 6.686], [9.858, 1.79, 11.196], [7.485, 9.892, 14.279], [9.235, 2.413, 9.812], [0.232, 0.442, 10.81], [4.754, 1.205, 6.173], [3.985, 2.627, 6.51], [6.647, 0.786, 10.409], [1.716, 0.61, 15.232], [5.816, 10.239, 8.143], [1.142, 0.468, 5.955], [6.761, 10.229, 12.878], [9.658, 3.0, 8.395], [7.507, 0.662, 15.3], [2.437, 2.69, 5.961], [4.395, 8.181, 12.979], [10.167, 6.987, 8.141], [7.371, 6.058, 11.006], [2.156, 2.685, 10.11], [9.104, 9.505, 14.113], [7.506, 3.908, 5.047], [1.574, 8.542, 10.449], [5.424, 10.504, 9.698], [3.308, 9.922, 7.265], [7.324, 6.167, 14.205], [5.055, 7.336, 6.103], [0.514, 9.651, 9.855], [9.072, 7.548, 9.187], [6.509, 5.584, 9.724], [8.514, 1.451, 12.085], [9.528, 8.994, 9.685], [3.577, 7.37, 14.079], [1.452, 8.335, 6.361], [1.031, 9.946, 8.362], [2.334, 7.123, 10.057], [4.65, 3.368, 10.627], [5.306, 8.948, 5.879], [1.468, 5.902, 10.623], [6.391, 7.155, 11.7], [5.923, 6.235, 5.237], [10.247, 4.506, 8.547], [1.723, 9.815, 6.94], [6.281, 4.722, 5.808], [6.855, 5.044, 7.298], [4.933, 3.802, 5.88], [8.547, 2.899, 7.216], [9.44, 5.187, 6.143], [0.447, 2.175, 7.81], [0.943, 2.064, 6.24], [4.836, 10.209, 6.838], [4.797, 3.311, 12.228], [7.066, 4.739, 13.495], [3.149, 5.498, 17.842], [1.573, 6.771, 16.081], [1.247, 6.55, 23.452], [1.242, 8.991, 23.513], [9.997, 2.603, 23.091], [2.993, 6.599, 21.493], [4.743, 6.548, 23.45], [2.994, 1.351, 21.509], [2.993, 7.845, 23.082], [4.652, 4.051, 17.968], [10.659, 7.018, 14.837], [9.994, 9.324, 21.7], [6.097, 5.562, 17.767], [6.496, 2.603, 23.091], [4.587, 0.184, 19.826], [6.542, 1.686, 19.408], [8.262, 0.309, 19.858], [3.123, 6.727, 19.417], [6.491, 6.603, 21.492], [6.581, 2.955, 17.6], [1.246, 5.186, 21.975], [2.994, 4.069, 21.694], [8.245, 8.991, 23.515], [1.245, 3.748, 23.51], [2.713, 10.59, 17.918], [9.994, 7.847, 23.084], [6.4, 0.237, 18.003], [2.942, 8.16, 17.856], [8.12, 8.018, 19.528], [10.926, 6.346, 17.704], [4.714, 3.56, 15.896], [1.308, 4.26, 18.056], [4.744, 10.438, 21.991], [1.168, 2.68, 19.568], [9.997, 6.599, 21.496], [9.813, 1.837, 19.307], [8.246, 10.439, 21.994], [6.496, 4.074, 21.696], [8.246, 1.306, 23.468], [2.995, 2.601, 23.091], [1.244, 10.438, 21.992], [9.998, 4.069, 21.692], [8.248, 5.185, 21.973], [1.248, 1.304, 23.468], [4.742, 8.99, 23.512], [9.989, 6.961, 19.435], [4.746, 1.304, 23.467], [9.506, 0.734, 17.612], [4.757, 5.398, 19.868], [4.748, 2.689, 19.483], [5.445, 4.565, 13.096], [6.496, 9.328, 21.704], [8.248, 3.748, 23.506], [6.495, 1.355, 21.509], [6.494, 7.846, 23.082], [10.166, 8.934, 18.741], [8.802, 7.406, 15.074], [1.059, 9.148, 16.76], [4.744, 5.185, 21.974], [2.993, 9.324, 21.7], [8.351, 5.578, 19.662], [9.995, 1.35, 21.51], [8.932, 8.79, 16.551], [8.243, 6.551, 23.446], [1.258, 10.633, 19.818], [2.906, 1.613, 19.371], [1.273, 5.416, 19.839], [6.328, 8.231, 17.714], [4.744, 3.746, 23.507], [8.108, 9.543, 18.175], [4.716, 9.482, 18.204], [6.448, 6.821, 19.375], [8.142, 4.446, 17.807], [4.765, 7.982, 19.648], [2.611, 9.942, 16.002], [6.228, 6.837, 16.046], [1.588, 4.082, 11.422], [2.886, 2.939, 17.815], [8.149, 2.864, 19.617], [10.055, 10.458, 15.749], [1.653, 4.749, 15.955], [3.272, 3.332, 12.86], [9.973, 3.482, 17.836], [4.363, 6.599, 15.306], [4.297, 10.126, 16.132], [6.385, 2.327, 15.559], [7.734, 4.841, 12.014], [1.483, 7.979, 19.851], [8.311, 6.214, 16.62], [1.362, 9.256, 18.647], [7.549, 3.592, 14.488], [2.61, 8.414, 14.947], [3.298, 4.413, 14.662], [6.874, 8.538, 14.89]]}, "run_times": ["melt and quench of 2 cells with the learned potential PET-MAD, 64 runs (166 atoms): 2,128 to 5,548 s each on 4 vCPUs (AMD EPYC, Intel Xeon).", "r²SCAN relaxation, 127 runs (166 atoms): 118 to 1,987 s each on 16 vCPUs (AMD EPYC, Intel Xeon).", "HSE06 single point, 4 runs (166 atoms): 522 to 996 s each on 16 vCPUs (AMD EPYC, Intel Xeon)."]}